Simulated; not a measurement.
{"formula": "SrCd4O5", "space_group": "I4/m", "property": "effective masses", "method": {"name": "r²SCAN without spin–orbit coupling or phonons, as the bare bands' conductivity masses, averaged over each edge's carriers at 300 K", "program": "The DFT code and BoltzTraP2 26.3.1"}, "notes": ["A carrier's mass is the harmonic mean over directions.", "The distance to the next band is the least at one k-point, among the states within 0.1 eV of the edge.", "Coordinates of k are in the reciprocal axes of the conventional cell.", "The remaining notes are on the crystal's structure and ground state.", "The gap of an oxide of Zn, Cd, In or tetravalent Sn in r²SCAN is often half the real one."], "caution": "Some of these results are doubtful; see the notes after them.", "structure": {"cell": {"a": 7.527, "c": 4.861}, "sites": [["Sr", "2a", 0, 0, 0], ["Cd", "8h", 0.1984, 0.3996, 0], ["O", "2b", 0, 0, 0.5], ["O", "8h", 0.1109, 0.6879, 0]], "relaxed_in": "r²SCAN", "starting_structure": "a calculated one, made by putting other elements into a structure from the Materials Project or the Crystallography Open Database and relaxing it with the learned potential PET-OMat"}, "values": {"electron_mass_mₑ": 0.22, "electron_masses_by_direction_mₑ": {"in the ab plane": 0.2, "along c": 0.25}, "electron_density_of_states_mass_mₑ": 0.21, "effective_density_of_conduction_states_at_300_K_per_cm3": 2.4e+18, "conduction_bottom_at": "Γ", "distance_to_the_next_conduction_band_eV": "over 5", "hole_mass_mₑ": 1.9, "hole_masses_by_direction_mₑ": {"in the ab plane": 1.9, "along c": 1.9}, "hole_density_of_states_mass_mₑ": 8.6, "effective_density_of_valence_states_at_300_K_per_cm3": 6.3e+20, "valence_top_at": "near k = (0.36, 0.14, 0.53)", "distance_to_the_next_valence_band_eV": 0.0}, "ground_state": {"method": "r²SCAN", "program": "dft", "energy_above_hull_meV_per_atom": 6, "magnetic_order": "none"}, "notes_on_the_results": {"notes": ["Electrons, whose edge lies at Γ: 0.20 mₑ in the ab plane and 0.25 along c, with a harmonic mean of 0.22. Their density-of-states mass, with all bands and valleys, is 0.21 mₑ. At the edge's own wavevector, the next band lies 5.24 eV higher. Among the states within 0.1 eV of the edge, that vertical distance falls to about 5.03 eV.", "The gap of these bands, 0.85 eV, is well under HSE06's with spin–orbit coupling, 1.64, so a light band's mass is probably too light."], "on_the_method": {"known_error": "These bands' gap is far from HSE06's, which our tests don't cover, and a light band's mass can then be off by a factor of two or more."}}, "run_times": {"this_property": ["r²SCAN single point with band energies, 3 runs (10 atoms, 160 k-points): from 6 s (bands at 1 k-point) to 14 s (bands at 139 k-points) on 4 vCPUs (AMD EPYC), summing to 29 s.", "r²SCAN single point with band energies, 4 runs (10 atoms, 160 k-points): from 5 s to 18 s (both of those: bands at 320 k-points) on 16 vCPUs, summing to 41 s.", "BoltzTraP2, band interpolation and Boltzmann transport (10 atoms, 5 bands, 696 irreducible k-points): 31 s on 4 vCPUs (Intel Xeon).", "Together these used 15 vCPU-minutes."]}}